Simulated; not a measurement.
{"film": "amorphous In–Ga–Zn oxide (In:Ga:Zn = 5:1:6)", "defect": "one H in an oxygen vacancy", "method": "Plane-wave PAW DFT in VASP 6.6.1, with the potentials In_d, Ga_d_GW, Zn, O and H, at 450 eV, in a periodic amorphous cell of about 72 metal atoms, made self-consistent at the one k-point (¼, ¼, ¼). Each run begins with a rough one in PBEsol, which in a charged cell gives a BRMIX warning, as it starts from neutral atoms. Every run is a single point at a structure that r²SCAN relaxed in our DFT code, in a cell that a learned potential had quenched. A defect's structure is a minimum from a search about one site. It needn't be the lowest there, nor its charge the stable one. The cell has one defect for about 100 O, and a uniform background cancels any charge. Its O are matched to the perfect film's by the least movement, which also names any vacant site, and a distance from the defect is from the nearest of that site and its H. r²SCAN and LAK are meta-GGAs, and HSE06 is a screened hybrid. A quadrupole coupling, as NMR sees it, is C_Q = eQV_zz/h, where V_zz is the largest principal value in size of the electric field gradient at the nucleus, with the atoms at rest and no spin. η is that tensor's asymmetry, from 0 to 1, and near 1 the sign of C_Q means little. Q is 2.85783 for ²H, −25.58 for ¹⁷O, 772 for ¹¹⁵In, 107 for ⁷¹Ga and 122 for ⁶⁷Zn, in mb (Pyykkö, Mol. Phys. 116, 1328, 2018), the last good to 8%. The cores are frozen, so their polarisation is left out. The atoms described are any H, any hydroxyl's O, the nearest metal to any H on metal and, where electrons are trapped, the nearby metal or pair of metals whose spheres gain most s electrons in r²SCAN. Beside an H, those must also match the metals that hold the electrons in our DFT code. If that leaves no O or no metal, the most changed one is added, which is that within 4 Å whose 1s level the defect moves most, up or down. In, Ga and Zn count as bonded to O within 2.65, 2.35 and 2.5 Å, and to H within 2.45, 2.2 and 2.25, and H to O within 1.3.", "film's_making": "The film is modelled by 7 cubic, periodic and stoichiometric cells of 162 atoms, with no surface and no hydrogen of their own. A learned potential cooled each from a melt, at 10 K/ps from 1,900 to 700 K, at no pressure. 1 more of this film's cells was dropped for beginning to crystallise. r²SCAN relaxed the cells to zero pressure, though a cube keeps a shear stress of about 1 GPa, and aged them: it put a vacancy (neutral, and +2) or a proton at each O, or a hydride beside each metal atom, relaxed, undid that and relaxed again, and kept any form that was over 0.04 eV lower with no O–O or metal–metal bond. A wider search can still find lower ones. A sputtered or ALD film isn't made so, and its structure may differ.", "known_errors": "Against PySCF's r²SCAN with all electrons in 11 small molecules, the gradients at In, Ga and Zn were on average 10 to 12% too small with the usual potentials, and 2 to 4% with semicore ones, which free the next s and p shells. With either they were about 4% too small at O, and 3% too large at H. In four cells of amorphous InGaZnO₄, semicore potentials raised In's by 10%, Ga's by 9% and Zn's by 4%. No value here is corrected for that. In five defects' cells with the usual potentials, a cutoff of 600 eV or four k-points moved an element's in r²SCAN by under 1% on average. No larger cell was tried, and no second code has repeated a film.", "lab_check": "Against seven measured couplings of Zn, Ga and O in crystalline oxides and hydroxides, r²SCAN's median miss was 20%, which misses our bar of 15%, LAK's 20% and HSE06's 18%. r²SCAN's were 20 to 26% too small at three Ga, 43% at the one Zn, and up to 17% too large at three O. With semicore potentials, which we tried afterwards, its median miss was 18%. We found none at In or H, or in a film.", "series": "Quadrupole couplings: single H atoms in oxygen vacancies in amorphous In–Ga–Zn oxide (In:Ga:Zn = 5:1:6)", "cell": {"name": "cell 3, site 73", "atoms_with_no_defect": "In30 Ga6 Zn36 O90", "side_Å": 12.78, "film's_density_g/cm³": 6.14}, "charge": "+1", "hydrogen_is": "H on metal", "metals_about_the_vacant_site_in_the_perfect_film": "InGaZn", "atoms_within_4_Å_of_the_defect_or_described_below,_by_their_numbers_in_this_cell,_xyz_in_Å": "the vacant site: -0.31 0.02 -0.40; H 161: 0.00 0.00 0.00; Ga 33: 1.33 -0.94 0.05; Zn 60: -0.21 1.62 0.52; O 154: -0.73 -1.07 -2.36; O 111: -0.71 2.39 -1.35; O 94: 0.53 -2.60 0.27; In 22: -1.49 0.83 -2.74; O 126: 1.54 2.31 0.59; O 153: 2.41 -0.44 1.49; O 125: -1.52 1.88 1.87; O 101: 2.70 -0.84 -1.20; O 149: -2.49 -2.19 0.02; Zn 57: -1.10 -2.83 1.27; O 104: 0.57 0.98 -3.48; Zn 52: -2.15 -2.32 -1.93; In 3: 1.28 2.56 -2.13; In 26: -3.85 -0.67 0.50; Zn 55: 0.32 -3.58 -1.47; Zn 67: -1.85 0.60 3.34; In 13: 0.89 -1.12 -3.91; In 5: 2.79 1.66 2.24", "about_this_form": ["The perfect film here is a lower form of the cell, to which the search for this defect led."], "nuclei": [{"nucleus": "²H of atom 161", "is": "an H on metal", "neighbours_(and_how_many_O_each_metal_has)": "Ga at 1.63 Å (3 O), Zn at 1.72 Å (3 O); nearest O at 2.67 and 2.69 Å", "C_Q_MHz": {"r²SCAN": 0.08, "LAK": 0.083, "HSE06": 0.082}, "η": {"r²SCAN": 0.23, "LAK": 0.23, "HSE06": 0.23}}, {"nucleus": "¹⁷O of atom 149", "is": "the most changed O within 4 Å", "neighbours_(and_how_many_O_each_metal_has)": "Zn at 1.98 Å (4 O), Zn at 1.98 Å (4 O), Zn at 2.04 Å (4 O), In at 2.09 Å (5 O)", "from_the_defect_Å": 3.14, "in_the_perfect_film": "Zn at 1.97 Å (4 O), Zn at 2.00 Å (4 O), Zn at 2.02 Å (4 O), In at 2.11 Å (5 O)", "moved_from_there_Å": 0.08, "in_the_perfect_film_in_r²SCAN": {"C_Q_MHz": 2.09, "η": 0.79}, "C_Q_MHz": {"r²SCAN": 2.25, "LAK": 2.12, "HSE06": 2.34}, "η": {"r²SCAN": 0.65, "LAK": 0.68, "HSE06": 0.7}}, {"nucleus": "⁷¹Ga of atom 33", "is": "the nearest metal to an H on metal", "neighbours": "O at 1.85, 1.86 and 1.87 Å; H at 1.63 Å; nearest metal In at 3.02 Å", "from_the_defect_Å": 1.63, "in_the_perfect_film": "O at 1.83, 1.87, 1.87 and 1.90 Å; nearest metal In at 3.06 Å", "moved_from_there_Å": 0.16, "in_the_perfect_film_in_r²SCAN": {"C_Q_MHz": -14.6, "η": 0.94}, "C_Q_MHz": {"r²SCAN": -13.5, "LAK": -13.4, "HSE06": -13.9}, "η": {"r²SCAN": 0.62, "LAK": 0.64, "HSE06": 0.62}}], "other_atoms_within_4_Å": {"columns": "the atom (and its neighbours), its distance from the defect in Å, C_Q in MHz in the perfect film in r²SCAN, the same here in r²SCAN, LAK and HSE06, and η here in r²SCAN", "rows": ["Zn 60 (3 O and 1 H, was 4 O) 1.72 38.6 -25.6 -25.7 -26.7 0.67", "O 154 (In2Zn, was In2Zn2) 2.28 5.00 5.02 4.71 5.23 0.62", "O 111 (In3Zn) 2.58 3.02 -1.36 -1.25 -1.51 0.78", "O 94 (InGaZn2) 2.67 2.74 3.60 3.50 3.67 0.52", "In 22 (5 O) 2.74 180 244 239 258 0.56", "O 126 (In2Zn, was In3Zn) 2.84 2.92 3.17 2.92 3.38 0.45", "O 153 (In2GaZn) 2.87 2.86 2.70 2.53 2.74 0.84", "O 125 (In2Zn2) 3.05 -2.55 2.57 2.35 2.71 0.42", "O 101 (In3Ga, was In2Ga) 3.07 -4.08 -4.10 -3.95 -4.24 0.57", "Zn 57 (4 O) 3.29 41.4 43.0 43.7 43.3 0.53", "O 104 (In3Zn) 3.34 -2.20 2.11 2.03 2.24 0.93", "Zn 52 (4 O) 3.35 -19.6 23.0 23.3 23.1 0.50", "In 3 (5 O, was 6 O) 3.45 -208 -210 -208 -222 0.86", "In 26 (5 O) 3.72 -246 -258 -254 -273 0.61", "Zn 55 (4 O, was 5 O) 3.80 -14.5 17.5 18.0 18.1 0.75", "Zn 67 (4 O) 3.86 31.1 28.9 29.4 29.3 0.78", "In 13 (6 O) 3.88 146 104 102 109 0.53", "In 5 (6 O) 3.94 -132 -122 -121 -128 0.42"]}, "run_times": ["r²SCAN ground state, with core levels and field gradients, in VASP, 2 runs (162 atoms): 588 to 595 s each on 16 vCPUs (AMD EPYC).", "LAK ground state, with core levels and field gradients, in VASP (162 atoms): 882 s on 16 vCPUs (AMD EPYC).", "HSE06 ground state, with core levels and field gradients, in VASP (162 atoms): 2,354 s on 16 vCPUs (AMD EPYC)."]}